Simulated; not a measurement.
{"formula": "Ba3Fe2RhO9", "space_group": "P6_3mc", "property": "lattice thermal conductivity", "of": {"temperature_K": 600}, "method": {"name": "the phonons' Boltzmann equation with three-phonon, four-phonon and isotope scattering but none by spins, and wave-like tunnelling between branches, on forces from r²SCAN+U", "program": "The DFT code, phono3py 4.13 and FourPhonon 1.3, with our own scripts for the force constants", "known_error": "In our test of r²SCAN near 300 K on 7 crystals with such strongly damped phonons, it was typically a factor of 1.4 from the measured value, and mostly too low. None of those was a metal or a magnet, or held hydrogen."}, "notes": ["The crystal is taken as perfectly ordered, and any mixing of its elements on one kind of site, as in a solid solution, would usually lower the conductivity, and greatly if their masses differ widely.", "The conductivity is a mean over directions, for the perfect lattice as it is at 0 K, whether or not that survives to this temperature.", "The forces are those of the ferrimagnetic state that was calculated, at 0 K. Heat that the spins carry is left out, and so is their scattering of phonons. That scattering would lower the lattice's part, above all where the spins are disordered. In our test at 300 K, MnF₂, MnO and MnTe, and NiO and Fe₂O₃ with a U, came out at 0.7 to 1.4 times their measured conductivities, but Cr₂O₃ at 3.4 times.", "The strongest bonds set the cubic forces' share, which says little of a loosely held atom.", "The carriers' medians are weighted by the heat that each mode carries, and that of the free path needn't be the product of the other two. These medians follow whichever modes still carry the heat, so more scattering can raise them.", "Branches are counted from the lowest at each wavevector.", "The phonons' mesh has 147 wavevectors, and a listed mode's share of the heat is that of all its equivalent wavevectors together. The modes nearest Γ also stand for the longer waves that the mesh misses, so their shares, and those of the lowest frequencies, depend on the mesh.", "Tunnelling between branches is in the conductivity, and is left out of the shares of the heat and of the medians.", "An element's sites are numbered in the order in which the structure lists them.", "The heat capacity and the diffusivity too are the vibrations' alone.", "Wavevectors q are in the reciprocal axes of the conventional cell.", "The remaining notes are on the crystal's structure and ground state.", "r²SCAN+U can choose the wrong magnetic order, or give one to a crystal that really has none."], "caution": "Some of these results are doubtful; see the notes after them.", "structure": {"cell": {"a": 5.74, "c": 14.092}, "sites": [["Ba", "2a", 0, 0, 0], ["Ba", "2b", "1/3", "2/3", 0.1585], ["Ba", "2b", "1/3", "2/3", 0.8415], ["Fe", "2a", 0, 0, 0.2418], ["Fe", "2b", "1/3", "2/3", 0.6036], ["Rh", "2b", "1/3", "2/3", 0.4082], ["O", "6c", 0.1704, 0.8296, 0.3329], ["O", "6c", 0.166, 0.834, 0.6694], ["O", "6c", 0.4842, 0.5158, 0.4958]], "relaxed_in": "r²SCAN+U (U = 2.5 eV on Fe)", "starting_structure": "a guess, made by putting other elements into another crystal's structure, and relaxing or resizing it with learned potentials"}, "values": {"conductivity_W_per_m_K": 1.7, "conductivity_by_axis_W_per_m_K": {"a": 1.8, "b": 1.8, "c": 1.6}, "isotopically_pure_conductivity_W_per_m_K": 1.7, "conductivity_in_100_nm_grains_W_per_m_K": 1.5, "conductivity_by_axis_within_one_100_nm_grain_W_per_m_K": {"a": 1.6, "b": 1.6, "c": 1.4}, "frequency_below_which_heat_is_carried_in_100_nm_grains_cm-1": {"50%": 58, "90%": 229}, "percent_of_heat_by_the_lowest_three_branches_in_100_nm_grains": 52, "lattice_thermal_diffusivity_mm2_per_s": 0.59, "isochoric_heat_capacity_MJ_per_m3_K": 2.93, "heat_carriers": {"median_free_path_nm": 13, "median_speed_km_per_s": 2.7, "median_lifetime_ps": 3.6, "percent_of_heat_capacity_that_carries_half_the_heat": 0.48}, "frequency_below_which_heat_is_carried_cm-1": {"50%": 54, "90%": 211}, "percent_of_heat_by_frequency_cm-1": {"0 to 50": 33, "50 to 100": 45, "100 to 150": 6, "150 to 200": 5, "200 to 250": 4, "250 to 300": 2, "300 to 350": 2, "over 350": 4}, "percent_of_heat_by_branch": {"1": 16, "2": 22, "3": 17, "4": 4, "5": 14, "6": 1, "7 to 90": 26}, "modes_that_carry_the_most_heat": [{"branch": 3, "at": "q = (1/7, 0, 0)", "equivalent_wavevectors": 6, "frequency_cm-1": 54, "speed_km_per_s": 5.1, "lifetime_ps": 6.5, "percent_of_heat": 11.5}, {"branch": 2, "at": "q = (1/7, 0, 1/3)", "equivalent_wavevectors": 12, "frequency_cm-1": 42, "speed_km_per_s": 3.1, "lifetime_ps": 7.6, "percent_of_heat": 8.1}, {"branch": 5, "at": "q = (1/7, 0, 1/3)", "equivalent_wavevectors": 12, "frequency_cm-1": 64, "speed_km_per_s": 4.4, "lifetime_ps": 3.6, "percent_of_heat": 8.1}, {"branch": 2, "at": "q = (1/7, 0, 0)", "equivalent_wavevectors": 6, "frequency_cm-1": 31, "speed_km_per_s": 3.1, "lifetime_ps": 8.5, "percent_of_heat": 5.4}, {"branch": 5, "at": "q = (0, 0, 1/3)", "equivalent_wavevectors": 2, "frequency_cm-1": 45, "speed_km_per_s": 5.3, "lifetime_ps": 8.6, "percent_of_heat": 5.0}, {"branch": 1, "at": "q = (1/7, 0, 1/3)", "equivalent_wavevectors": 12, "frequency_cm-1": 37, "speed_km_per_s": 2.9, "lifetime_ps": 5.3, "percent_of_heat": 5.0}, {"branch": 1, "at": "q = (1/7, 0, 0)", "equivalent_wavevectors": 6, "frequency_cm-1": 27, "speed_km_per_s": 2.7, "lifetime_ps": 8.1, "percent_of_heat": 4.1}, {"branch": 2, "at": "q = (1/7, 1/7, 1/3)", "equivalent_wavevectors": 12, "frequency_cm-1": 56, "speed_km_per_s": 2.6, "lifetime_ps": 3.4, "percent_of_heat": 2.1}], "heat_capacity_weighted_anharmonic_linewidth_percent_of_frequency": 5.6, "cubic_forces_at_classical_thermal_displacements_percent_of_harmonic": 25, "four_phonon_percent_of_heat_carrying_phonons_scattering": 12, "tunnelling_percent_of_conductivity": 31}, "ground_state": {"method": "r²SCAN+U", "program": "dft", "energy_above_hull_meV_per_atom": 0, "magnetic_order": "ferrimagnetic", "kind_of_order_is_decided_in_this_method": false}, "notes_on_the_results": {"notes": ["The force constants were fitted to the forces in 48 randomly displaced supercells, without the long-range forces of Born charges, which couldn't be calculated.", "The conductivity would be 10% higher without four-phonon scattering, and unchanged in the relaxation-time approximation.", "Our own correction for the longest sound waves, which phono3py's mesh samples poorly, gives 14% of the conductivity.", "The grains' walls are taken to scatter every phonon. The conductivity in grains includes 0.54 W/(m K) of tunnelling, which was calculated again with the walls' scattering added to the modes' widths. The values by axis within one grain include tunnelling.", "Tunnelling isn't calculated again for the mean values without four-phonon scattering and with one isotope of each element, but is held at 0.54 W/(m K).", "By the fitted force constants, the lowest optical mode at Γ is 57 cm⁻¹, moving the atoms mostly perpendicular to c, with 54% of its kinetic energy on Ba (34% on Ba3 and 16% on Ba2), 18% on O (11% on O1), 17% on Rh and 12% on Fe; and the lowest mode of the waves that double the cell, at A, is 32 cm⁻¹, moving the atoms mostly perpendicular to c, with 55% of its kinetic energy on Ba (19% on Ba2 and 19% on Ba3), 18% on O, 14% on Fe and 13% on Rh. Under 40 cm⁻¹ the fit can be off by tens of cm⁻¹, and can hide a weak instability. A mode can be low because its atoms are heavy, so these shares needn't show which atom is held most loosely.", "At 600 K its phonons are strongly damped. Heat then also shifts their frequencies, which is left out, and can change the value by a third or more.", "A separate calculation of its harmonic spectrum, by frozen waves, found no imaginary mode at its own wavevectors.", "The remaining notes are on the crystal's structure and ground state.", "The magnetic order is undecided, since the lowest states are too close to rank with confidence.", "Against the structure on which the magnetic orders were first compared, the lowest one's relaxation shifts atoms by up to 0.10 Å.", "The crystal has moments on Rh, which has no U, and in our tests on such compounds the gap in r²SCAN+U was typically a third of HSE06's.", "The ground state leaves out spin–orbit coupling, which is strong on Rh, and can change or remove the moments, and with them the order and any gap."]}, "run_times": {"this_property": ["Drawing of randomly displaced supercells: 2 s on 4 vCPUs (AMD EPYC).", "r²SCAN+U single point, 52 runs (spin-polarised): from 65 s (90 atoms, 18 k-points) to 27 min (150 atoms, 36 k-points) on 16 vCPUs, summing to 3.2 h.", "PBEsol+U single point, 4 runs (30 atoms, 32 k-points, spin-polarised): 12 to 41 s each on 4 vCPUs (AMD EPYC), summing to 1.9 min.", "PBEsol+U single point (30 atoms, 324 k-points, spin-polarised): 79 s on 16 vCPUs (Intel Xeon).", "PBEsol+U search for the lowest filling of the orbitals (30 atoms, 9 k-points, spin-polarised, light settings): 20 s on 4 vCPUs (AMD EPYC).", "PBEsol+U relaxation, 2 runs (30 atoms, spin-polarised): 20 s (147 k-points, 2 steps) and 67 s (50 k-points, 11 steps) on 16 vCPUs.", "PBEsol+U single point with band energies, 4 runs (30 atoms, 324 k-points, spin-polarised): from 25 s (bands at 8 k-points) to 3.5 min (bands at 185 k-points) on 16 vCPUs, summing to 5.8 min.", "phono3py and FourPhonon, phonon Boltzmann transport with three-phonon scattering and randomly sampled four-phonon processes, after a fit of force constants to given forces (30 atoms, 147 three-phonon q-points): 3.3 min on 16 vCPUs (AMD EPYC).", "Together these used 55 vCPU-hours."]}}